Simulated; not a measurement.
{"formula": "C14H8AgN5", "space_group": "C2/c", "property": "Bader charges", "method": {"name": "r²SCAN+rVV10, with Bader's analysis of the density", "program": "our DFT code", "known_error": "In our tests on over 100 crystals, our DFT code's and VASP's mean charges of an element differed by 0.01 e in the median, and by about 0.3 e at most, in perchlorates, where our DFT code's match a calculation with all the electrons."}, "notes": ["Sites are numbered by element in the order of the structure's list, and are given only where an element's atoms differ by 0.05 e or more.", "A Bader charge is not an oxidation state: in a salt it's usually smaller, and in an alloy it also counts how the atoms share the space.", "Our own script averages the atoms' charges, and gives any maximum of the density on a bond between two like atoms of a non-metal or metalloid to those atoms.", "The remaining notes are on the crystal's structure and ground state.", "The gap in r²SCAN+rVV10 is typically 20 to 30% too narrow, by our tests."], "values": {"mean_charges_e": {"Ag": 0.67, "C": 0.37, "N": -1.31, "H": 0.09}, "charges_of_unlike_sites_e": {"C1": 0.32, "C2": 0.94, "C3": 0.0, "C4": -0.02, "C5": -0.02, "C6": 0.91, "C7": 0.54, "C8": 0.54}, "mean_basin_volumes_Å3": {"Ag": 19.5, "C": 10.1, "N": 17.7, "H": 5.8}}, "structure": {"cell": {"a": 7.148, "b": 16.856, "c": 9.928, "beta": 97.48}, "sites": [["Ag", "4e", 0, 0.0736, 0.25], ["C", "4e", 0, 0.7605, 0.25], ["C", "4e", 0, 0.8436, 0.25], ["C", "8f", 0.0608, 0.4285, 0.3156], ["C", "8f", 0.0978, 0.359, 0.3914], ["C", "8f", 0.145, 0.4982, 0.3695], ["C", "8f", 0.1601, 0.2802, 0.8101], ["C", "8f", 0.2185, 0.3621, 0.512], ["C", "8f", 0.2382, 0.0037, 0.5081], ["N", "4e", 0, 0.9126, 0.25], ["N", "8f", 0.1999, 0.0707, 0.4376], ["N", "8f", 0.2045, 0.1863, 0.1419], ["H", "8f", 0.0326, 0.303, 0.3588], ["H", "8f", 0.1239, 0.4457, 0.8171], ["H", "8f", 0.1715, 0.0499, 0.9648], ["H", "8f", 0.2523, 0.3091, 0.5718]], "relaxed_in": "r²SCAN+rVV10", "starting_structure": "a measured one from the Crystallography Open Database"}, "ground_state": {"method": "r²SCAN+rVV10", "program": "our DFT code", "energy_above_hull_meV_per_atom": 308, "magnetic_order": "none"}, "notes_on_the_results": {"notes": ["The remaining notes are on the crystal's structure and ground state.", "Its volume ends 7% smaller than in the measured structure from which it began. The calculation leaves out thermal and zero-point expansion."]}, "run_times": {"this_property": ["Our DFT code, r²SCAN+rVV10 single point with Bader charges (56 atoms, 80 k-points): 33 s on 16 vCPUs (AMD EPYC)."]}}